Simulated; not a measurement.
{"material": "amorphous Si₆₃Ca₁₄Zn₁₂Zr₁₁ oxide", "nominal_atomic_percent": {"Ca": 5.11, "O": 63.5, "Si": 22.99, "Zn": 4.38, "Zr": 4.01}, "how_its_cells_were_made": "The learned potential PET-MAD-S 1.6 cooled 6 melts of about 100 atoms (starting temperature 3500 to 4200 K) at 78 to 92 K/ps, with its pressure corrected to DFT's, to 45% of their starting temperature, and then to 300 K in a few ps. VASP, in r²SCAN+rVV10 without spin, then relaxed each glass's atoms and volume at 0 K. Springs kept the hot anions from pairing. So fast a quench leaves more disorder than a real glass has, and the composition may really crystallise or unmix.", "cell": "Number 3 of 6. One cell's values scatter about the glass's.", "atoms_in_the_cell": {"Ca": 5, "O": 63, "Si": 23, "Zn": 4, "Zr": 4}, "structure": {"method": "A learned potential's quench, last relaxed in r²SCAN+rVV10 by our DFT code.", "cubic_cell_side_angstrom": 10.982, "positions_angstrom": {"Ca": [[5.37, 7.63, 6.46], [4.76, 0.26, 9.34], [0.29, 7.41, 5.71], [6.1, 8.41, 1.81], [2.79, 6.27, 1.0]], "O": [[9.83, 9.22, 6.37], [2.31, 8.75, 0.62], [6.79, 4.35, 2.29], [0.08, 5.08, 5.64], [1.36, 3.76, 2.05], [8.3, 4.84, 8.12], [5.03, 2.35, 1.55], [7.04, 0.62, 9.34], [9.35, 6.35, 9.96], [4.3, 3.57, 6.0], [5.92, 4.29, 7.9], [10.05, 9.77, 2.65], [8.9, 0.33, 7.56], [8.55, 0.98, 3.25], [4.58, 7.15, 10.65], [4.48, 4.12, 3.4], [7.41, 2.41, 7.25], [4.11, 2.23, 8.26], [0.12, 2.53, 10.91], [10.88, 4.91, 8.47], [3.79, 4.83, 8.65], [9.61, 7.01, 7.48], [10.77, 7.73, 0.68], [1.46, 10.57, 2.16], [2.7, 2.39, 0.26], [1.28, 9.76, 7.36], [0.44, 9.67, 9.89], [9.31, 0.48, 10.97], [2.77, 1.74, 2.81], [1.38, 8.44, 3.66], [2.59, 0.2, 9.29], [10.98, 1.75, 2.94], [8.71, 3.01, 0.85], [9.01, 2.4, 9.29], [5.14, 5.86, 5.25], [1.88, 3.74, 7.2], [4.34, 8.91, 8.33], [4.61, 4.82, 0.76], [7.6, 4.57, 5.63], [1.97, 6.83, 7.19], [1.45, 2.91, 4.72], [0.55, 10.63, 4.72], [3.48, 6.86, 3.0], [9.17, 3.6, 3.51], [7.56, 8.09, 6.2], [8.11, 8.06, 0.51], [9.33, 7.03, 4.49], [6.07, 7.03, 8.73], [8.99, 5.7, 1.44], [3.76, 0.12, 0.91], [3.54, 8.45, 5.3], [1.59, 7.19, 9.84], [9.88, 1.78, 5.38], [6.84, 7.28, 3.69], [7.5, 10.23, 1.6], [7.13, 4.8, 10.78], [8.33, 8.98, 8.75], [7.98, 9.51, 4.08], [5.89, 9.36, 10.4], [3.76, 9.35, 2.77], [2.55, 5.17, 5.0], [0.49, 0.98, 8.16], [1.71, 4.71, 10.63]], "Si": [[1.38, 2.53, 3.16], [8.03, 7.97, 4.57], [4.4, 3.67, 7.61], [9.55, 2.07, 10.78], [9.3, 6.99, 0.44], [5.2, 3.93, 1.97], [7.38, 4.01, 7.11], [1.41, 4.21, 5.69], [0.95, 8.36, 10.7], [5.19, 8.18, 9.52], [3.06, 8.17, 3.78], [8.09, 1.43, 8.36], [8.79, 8.44, 7.31], [9.54, 5.75, 8.51], [3.57, 1.67, 1.41], [8.02, 4.43, 1.12], [2.81, 9.95, 1.59], [0.55, 9.88, 3.33], [1.23, 10.59, 8.76], [8.54, 10.41, 2.83], [9.6, 2.1, 3.81], [1.39, 3.37, 0.44], [4.09, 4.74, 4.86]], "Zn": [[2.74, 8.58, 7.14], [2.16, 2.02, 8.22], [6.7, 5.4, 4.14], [9.42, 5.03, 4.7]], "Zr": [[5.51, 5.4, 9.86], [7.97, 10.02, 10.49], [1.74, 5.53, 8.63], [10.53, 0.2, 6.41]]}}, "density": {"method": "The volume that VASP's r²SCAN+rVV10 gave after the learned potential's quench.", "known_error": "It was 4% from the measured density (root mean square) in 45 oxide glasses and dense films.", "g_per_cm3": 3.11}, "thermal_conductivity": {"method": "Calculated by the harmonic theory of Allen and Feldman, in r²SCAN+rVV10 without spin, by our plane-wave PAW DFT code. That relaxed the cell's atoms again at its volume, to 0.003 eV/Å, and found its force constants by perturbation theory, at 500 eV and Γ. They were interpolated to 4×4×4 wavevectors, with the long-ranged forces of the Born charges. A mode's diffusivity sums its couplings to the others by the heat flux, and we gave that sum's delta function a Gaussian's standard deviation of 1.4 meV, which is four spacings of the lower half of the modes. The modes have Bose–Einstein statistics, and the structure is frozen at every temperature. Anharmonicity, the long free paths of sound waves, any electrons' heat and a film's interfaces are left out.", "known_error": "It usually reads low, and it failed its check on films. For about 55 bulk oxide glasses at room temperature, it gave a median 0.8 of the measured value, and 0.65 to 1.1 for eight in ten. About a quarter of those were measured as diffusivities, which we multiplied by our own heat capacities. For 19 oxide and nitride films the median was 0.8 too, but that range was 0.5 to 1.6, and it predicted the changes between one laboratory's films no better than assuming none. In–Zn and In–Ga–Zn oxides read 0.45 to 0.75, and no oxide of Hf or Zr could be checked. Other temperatures are nearly unchecked, and the cold values can be much lower still, as Si₃N₄'s was at 100 K.", "at_300_k_w_per_m_k": 0.787, "along_x_y_and_z_at_300_k_w_per_m_k": [0.748, 0.843, 0.77], "by_temperature_w_per_m_k": {"100 K": 0.422, "150 K": 0.569, "200 K": 0.667, "250 K": 0.736, "300 K": 0.787, "400 K": 0.856, "500 K": 0.899, "600 K": 0.928}}, "dielectric_response": {"method": "Perturbation theory in r²SCAN+rVV10 by our DFT code, on a shifted 2×2×2 mesh, with the ions' part from the harmonic modes at Γ. One soft mode can dominate that part in a cell.", "known_error": "These weren't themselves checked against measurements. In 356 oxide cells both constants were a median 2% above those of a method in VASP, whose static constant erred by about 25% against measured oxides. That one was 1.6 to 1.8 times too high for five of nine films with much La or Zr, and only 0.4 to 0.6 of the four highest measured constants, those of Nb₂O₅, SrTa₂O₆, LaLuO₃ and a bismuth borate.", "electronic_dielectric_constant": 2.72, "static_dielectric_constant": 7.34, "mean_born_charges_e": {"Ca": 2.41, "O": -1.81, "Si": 3.28, "Zn": 2.07, "Zr": 4.53}}, "run_times": ["r²SCAN+rVV10 relaxation, perturbation theory with a field and Allen–Feldman sums in our DFT code (99 atoms): 423 s on 16 vCPUs (AMD EPYC)."]}